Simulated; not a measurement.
{"formula": "CdSe", "space_group": "Fm-3m", "property": "point defect", "of": {"defect": "Se vacancy"}, "method": {"name": "r²SCAN supercell at one k-point, searched from several starting structures in PBEsol, corrected for its size, and set against HSE06's band edges", "program": "VASP 6.6.1, with our DFT code for the band edges and the permittivity, and pydefect 0.10.1 for the correction", "known_error": "Seven anion vacancies' levels were 0.6 eV from measured ones on average; formation energies were 0.5 eV off for Schottky and Frenkel pairs, nearly all in halides, and a like calculation of neutral oxygen vacancies was 0.8 eV off; those tests had no host whose gap r²SCAN closes."}, "notes": ["The remaining notes are on the crystal's structure and ground state.", "A real form can lie above another if it is made at high pressure or temperature. DFT can also misrank two forms, as r²SCAN puts rutile above anatase, and hcp Co above bcc."], "caution": "Some of these results are doubtful; see the notes after them.", "values": {"stable_charges": null, "transition_levels": null, "formation_energy_with_fermi_level_at_valence_band_top_eV": null, "formation_energy_with_fermi_level_in_mid_gap_eV": null}, "structure": {"cell": {"a": 5.685}, "sites": [["Cd", "4a", 0, 0, 0], ["Se", "4b", 0.5, 0.5, 0.5]], "relaxed_in": "r²SCAN", "starting_structure": "a calculated one from the Materials Project"}, "ground_state": {"method": "r²SCAN", "program": "our DFT code", "energy_above_hull_meV_per_atom": 104, "magnetic_order": "none"}, "notes_on_the_results": {"notes": ["Charges from +2 to 0 were calculated, in a supercell of 54 atoms whose images lie 12.1 Å apart. There, at one mean-value k-point, away from Γ, VASP relaxed six defect structures with PBEsol, and then, with r²SCAN, the best at each charge that the defect held. A relaxation stops, often at its first step in the second functional, once it is predicted to gain under 4 meV more in the first or 8 meV in the second, and that gain is counted. One that runs out of steps may have up to 50 meV left. The size correction (after Kumagai and Oba) uses a static permittivity of 37, from our DFT code's perturbation theory with r²SCAN. That functional gives this crystal next to no gap, so the permittivity is a rough one, from a coarse k-mesh that avoids the points of high symmetry.", "The band edges are HSE06's, by our DFT code, 0.3 eV apart. Aligned by the mean electrostatic potential, HSE06's valence-band top lies 0.26 eV below r²SCAN's, and its conduction-band bottom 0.10 eV above r²SCAN's, whose bands overlap by 0.01 eV with the supercell's settings. Since its bands meet or nearly do, r²SCAN's edges needn't be the same states as HSE06's, so whatever rests on them is rough. Unless it is said below, a deep level stays put while those edges move, so its depth changes by that edge's shift.", "The defect's levels aren't settled, since the perfect crystal itself gains by the distortion that the defect sets off.", "What follows is what came out all the same, and none of it is settled. Started from the distortion around one of the defect's states, the perfect supercell falls by 0.98 eV in PBEsol, and each state's energy may hold a gain of that kind. As the Fermi level rises through the gap, the defect's charge goes from +2 to +1, then 0. (+2/+1) is shallow: no deeper state of its electron was found, and a hydrogen-like model with a calculated band mass of 0.19 free-electron masses binds it by under 0.01 eV. (+1/0) is shallow: no deeper state of its electron was found, and a hydrogen-like model with a calculated band mass of 0.19 free-electron masses binds it by under 0.01 eV.", "At a charge of +2, its 6 nearest Cd (at first 2.84 Å away) move about 0.2 Å outwards.", "Formation energy, not settled: −1.00 eV with the Fermi level in mid-gap (−1.35 eV at the valence-band top and −0.67 eV at the conduction-band bottom), under the conditions of growth that favour the defect most, with a chemical potential, counted from the element at 0 K, of −1.32 eV for Se, in equilibrium with elemental Cd. Under the conditions that favour it least, it costs 1.25 eV more. Where the energy is below zero, the defect would form until it had moved the Fermi level.", "No run was made at a negative charge, since the search stops where PBEsol shows no level of the defect's own for more electrons, so such a state isn't ruled out.", "With so narrow a gap in r²SCAN the bands are far from parabolic, so the band mass is rough, and so is a shallow level's depth.", "The remaining notes are on the crystal's structure and ground state.", "The crystal lies 104 meV per atom above another structure of this formula, a measured one (COD 9016056) in space group P6_3mc.", "The ground state's bands, in r²SCAN, touch or overlap only slightly, and that functional can close a real gap."]}, "run_times": {"this_property": ["Our DFT code, r²SCAN single point, 2 runs (2 atoms): 5 s (6×6×6 k-mesh) and 7 s (17×17×17 k-mesh) on 4 vCPUs (AMD EPYC).", "Our DFT code, HSE06 single point with band energies (2 atoms, 7×7×7 k-mesh, bands at 4 k-points): 17 s on 16 vCPUs (AMD EPYC).", "Our DFT code, r²SCAN single point with band energies (2 atoms, 7×7×7 k-mesh, bands at 4 k-points): 3 s on 4 vCPUs (AMD EPYC).", "Our DFT code, r²SCAN DFPT permittivity and Born charges with their ground state (2 atoms, 6×6×6 k-mesh): 24 s on 4 vCPUs (AMD EPYC).", "Our DFT code, r²SCAN DFPT Γ-point phonons with their ground state (2 atoms, 6×6×6 k-mesh): 32 s on 4 vCPUs (AMD EPYC).", "pydefect, finite-size charge corrections, 4 runs: 2 to 3 s each on 4 vCPUs, summing to 10 s.", "Its runs, timed or not, include those on the perfect crystal, and any on an element, but not those behind its hull of competing phases."]}}